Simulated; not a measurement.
{"formula": "Ti4WIr3", "space_group": "P4/mmm", "property": "electric field gradients and quadrupole couplings", "method": {"name": "r²SCAN", "program": "dft", "known_error": "These runs use's own PAW data, which differ from the ground state's."}, "notes": ["The gradients are for atoms at rest. Vzz is the tensor's principal value of largest size. A coupling is the size of eQVzz/h, for the isotope's tabulated quadrupole moment Q (Stone, IAEA, INDC(NDS)-0833, 2021). A site's number counts its element's sites in the structure's order.", "Spin–orbit coupling is left out, which can move the gradients at and beside W and Ir. In our tests it moved some heavy elements' by next to nothing, and Bi's in Bi₂Se₃ by over half.", "We haven't compared a gradient at W with measurement, so the known error doesn't cover it."], "caution": "Some of these results are doubtful; see the notes after them.", "values": {"sites": {"Ti1": {"Vzz_1e21_V_per_m2": 0.08, "asymmetry": 0.0, "isotope": "49Ti", "quadrupole_coupling_size_MHz": 0.494, "highest_NQR_line_MHz": 0.106}, "Ti2": {"Vzz_1e21_V_per_m2": 1.03, "asymmetry": 0.0, "isotope": "49Ti", "quadrupole_coupling_size_MHz": 6.14, "highest_NQR_line_MHz": 1.32}, "W": {"Vzz_1e21_V_per_m2": 25.4, "asymmetry": 0.0}, "Ir1": {"Vzz_1e21_V_per_m2": -12.8, "asymmetry": 0.0, "Vzz_axis": "along c (towards a neighbouring Ir)", "isotope": "191Ir", "quadrupole_coupling_size_MHz": 253, "highest_NQR_line_MHz": 127}, "Ir2": {"Vzz_1e21_V_per_m2": -17.1, "asymmetry": 0.0, "Vzz_axis": "along c", "isotope": "191Ir", "quadrupole_coupling_size_MHz": 337, "highest_NQR_line_MHz": 168}}}, "structure": {"cell": {"a": 3.137, "c": 12.281}, "sites": [["Ti", "2g", 0, 0, 0.124], ["Ti", "2g", 0, 0, 0.3751], ["W", "1c", 0.5, 0.5, 0], ["Ir", "1d", 0.5, 0.5, 0.5], ["Ir", "2h", 0.5, 0.5, 0.2564]], "relaxed_in": "r²SCAN", "starting_structure": "a guess, made by putting other elements into a known structure and scaling its cell"}, "ground_state": {"method": "r²SCAN", "program": "dft", "energy_above_hull_meV_per_atom": 74, "magnetic_order": "none"}, "notes_on_the_results": {"notes": ["By Löwdin's projections in the DFT code, Ir1's d orbitals hold 8.02 electrons, and dxy + dx²−y² − (dxz + dyz)/2 − dz² is +0.06, with z along the axis of Vzz; Ir2's d orbitals hold 8.02 electrons, and dxy + dx²−y² − (dxz + dyz)/2 − dz² is +0.04, with z along the axis of Vzz. These counts move charge from anions to cations, so they compare only between sites with like neighbours, and to about 0.03 electron. A positive imbalance makes Vzz more positive, but uneven p orbitals, which aren't counted, often outweigh it.", "The gradient at Ir1 and Ir2 is less sure than the known error says.", "At Ti1, Ti2 and W, a coarser mesh of k-points may change the gradient by up to a quarter, or by 0.04 × 10²¹ V/m² where it is small.", "The remaining notes are on the crystal's structure and ground state.", "The crystal lies 74 meV per atom above another structure of this formula, one from Alexandria in space group I4/mmm."]}, "run_times": {"this_property": ["r²SCAN single point with electric field gradients (8 atoms, 3,380 k-points): 1.7 min on 4 vCPUs (Intel Xeon).", "r²SCAN single point with electric field gradients on a coarser k-mesh as a check (8 atoms, 1,536 k-points): 54 s on 4 vCPUs (Intel Xeon).", "r²SCAN single point (8 atoms, 726 k-points): 34 s on 4 vCPUs (Intel Xeon).", "Together these used 13 vCPU-minutes."]}}